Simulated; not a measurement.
{"formula": "Pt2Si", "space_group": "I4/mmm", "property": "orbital make-up of the electronic states", "method": {"name": "r²SCAN, with Löwdin's projections of the states", "program": "our DFT code", "known_error": "In our tests on 61 crystals, our DFT code and VASP agreed within 0.05 eV on a centre and 1 point on a share nine times in ten, but another choice of orbitals often changes a share by 10 to 60% of itself, and typically moves a centre by 0.1 eV, or by 0.3 for an early metal's d and 0.7 for a metal's p."}, "notes": ["Our DFT code projects the states on free atoms' orbitals, made orthogonal by Löwdin's method, and our own script averages over energy, so counts and shares are approximate.", "A shell's centre is the mean energy of the middle 80% of its filled states, over all its element's atoms, and its marks are the means around their 10% and 90% points. Its count includes its share of the bonds, so a formally empty shell has one too.", "Energies are from the Fermi level, and states are counted down to −12 eV, or −17 for Si 3p. A shell may have gaps between its marks, so its centre is a mean and needn't be a level. Weight in a distant band can pull a mark far out, and the centre too.", "Densities of states are of both spins, and are converged to about 5%, except beside narrow peaks and in dips. Those at the Fermi level are averaged over about 0.1 eV, so beside a steep edge they take in its tail.", "The rest of the states lies in shells that aren't named, such as most elements' outer s, or in no orbital, as between the atoms. Most metals' empty p shells aren't projected on, so their neighbours' counts and shares take in part of that weight.", "These states are calculated without spin–orbit coupling, which would split Pt 5d."], "structure": {"cell": {"a": 3.945, "c": 5.952}, "sites": [["Pt", "4d", 0, 0.5, 0.25], ["Si", "2a", 0, 0, 0]], "relaxed_in": "r²SCAN", "starting_structure": "a measured one from the Crystallography Open Database"}, "values": {"filled_shells": {"Pt 5d": {"electrons_per_atom": 9.0, "centre_eV": -4.43, "lower_mark_eV": -7.0, "upper_mark_eV": -2.2}, "Si 3p": {"electrons_per_atom": 2.8, "centre_eV": -5.72, "lower_mark_eV": -7.9, "upper_mark_eV": -1.6}}, "states_at_the_fermi_level_per_eV_per_atom": 0.23, "mean_states_per_eV_per_atom_in_ranges_from_the_fermi_level": {"−1.5 to 0 eV": 0.28, "−0.3 to 0 eV": 0.25, "0 to 0.3 eV": 0.24, "0 to 1.5 eV": 0.4}, "shares_at_the_fermi_level_percent": {"Pt 5d": 48, "Si 3p": 29, "the rest": 23}, "states_at_the_fermi_level_per_eV_per_atom_of_its_element": {"Pt 5d": 0.17, "Si 3p": 0.2}}, "ground_state": {"method": "r²SCAN", "program": "our DFT code", "energy_above_hull_meV_per_atom": 0, "magnetic_order": "none"}, "notes_on_the_results": {"notes": ["Within 1.5 eV of the Fermi level the density of states, per eV and atom and averaged over about 0.1 eV, is highest (0.61) at +0.70 eV. Within 1.5 eV of the Fermi level it is lowest (0.21) at −0.85 eV."]}, "run_times": {"this_property": ["Our DFT code, r²SCAN single point with density of states (3 atoms, 12×12×12 k-mesh, 22×22×22 k-mesh for the density of states): 9 s on 4 vCPUs (AMD EPYC)."]}}